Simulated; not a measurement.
{"formula": "CsBe2ScF8", "space_group": "R-3", "property": "effective masses", "method": {"name": "r²SCAN without spin–orbit coupling or phonons, as the bare bands' conductivity masses, averaged over each edge's carriers at 300 K", "program": "The DFT code and BoltzTraP2 26.3.1"}, "notes": ["A carrier's mass is the harmonic mean over directions.", "The distance to the next band is the least at one k-point, among the states within 0.1 eV of the edge.", "Values are capped at 50 mₑ. A heavier mass is only rough, and the interpolation's noise can make it far too light.", "Coordinates of k are in the reciprocal axes of the conventional cell.", "The remaining notes are on the crystal's structure and ground state.", "The gap of a halide in r²SCAN is typically 25 to 35% too narrow, by our tests."], "caution": "Some of these results are doubtful; see the notes after them.", "values": {"electron_mass_mₑ": "over 50", "electron_masses_by_direction_mₑ": {"in the ab plane": "over 50", "along c": "over 50"}, "electron_density_of_states_mass_mₑ": "over 50", "conduction_bottom_at": "zone-boundary point k = (0, 0.5, 1)", "distance_to_the_next_conduction_band_eV": 0.0, "hole_mass_mₑ": 29, "hole_masses_by_direction_mₑ": {"in the ab plane": 24, "along c": "over 50"}, "hole_density_of_states_mass_mₑ": 35, "effective_density_of_valence_states_at_300_K_per_cm3": 5.3e+21, "valence_top_at": "Γ", "distance_to_the_next_valence_band_eV": 0.0}, "structure": {"cell": {"a": 5.025, "c": 25.48}, "sites": [["Cs", "3a", 0, 0, 0], ["Be", "6c", 0, 0, 0.2361], ["Sc", "3b", 0, 0, 0.5], ["F", "6c", 0, 0, 0.2943], ["F", "18f", 0.0214, 0.4028, 0.8797]], "relaxed_in": "r²SCAN", "starting_structure": "a calculated one from the Alexandria database"}, "ground_state": {"method": "r²SCAN", "program": "dft", "energy_above_hull_meV_per_atom": 9, "magnetic_order": "none"}, "notes_on_the_results": {"notes": ["Electrons, whose edge lies at the zone-boundary point k = (0, 0.5, 1): 150 mₑ in the ab plane and 5200 along c, with a harmonic mean of 220. Their density-of-states mass, with all bands and valleys, is 57 mₑ. At the edge's own wavevector, the next band lies 0.03 eV higher. Among the states within 0.1 eV of the edge, that vertical distance falls to zero.", "Holes, whose edge lies at Γ: 23.6 mₑ in the ab plane and 56 along c, with a harmonic mean of 29.3. Their density-of-states mass, with all bands and valleys, is 35.3 mₑ. Two bands meet at the edge, to within 5 meV.", "HSE06 puts the valence top at zone-boundary point k = (0, 0.5, 1), so the holes' masses may differ from these."], "on_the_method": {"known_error": "We have no test on bands as narrow as its electrons' and holes', whose masses depend strongly on the functional, and whose real carriers often hop as small polarons."}}, "run_times": {"this_property": ["r²SCAN single point with band energies (12 atoms, 49 k-points, bands at 46 k-points): 9 s on 4 vCPUs (Intel Xeon).", "r²SCAN single point with band energies, 4 runs (12 atoms, 49 k-points): from 7 s (bands at 147 k-points) to 12 s (bands at 320 k-points) on 16 vCPUs (Intel Xeon), summing to 42 s.", "BoltzTraP2, band interpolation and Boltzmann transport (12 atoms, 7 bands, 455 irreducible k-points): 12 s on 4 vCPUs (Intel Xeon).", "Together these used 13 vCPU-minutes."]}}